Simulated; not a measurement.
{"material": "amorphous Sb₃₂Te₆₈", "nominal_atomic_percent": {"Sb": 32.0, "Te": 68.0}, "how_its_cells_were_made": "A learned potential (a NEP) cooled 6 melts of about 100 atoms (starting temperature 1200 K) at 2.1 to 6.3 K/ps, under 0.3 GPa, and another, PET-MAD, annealed them. VASP, in r²SCAN+rVV10 without spin, then relaxed each glass's atoms and volume at 0 K. The melts were cooled under a load, which was chosen to bring six trial glasses near their measured densities. So fast a quench leaves more disorder than a real glass has, and the composition may really crystallise or unmix.", "remarks": ["Some of these results are doubtful; see the notes after them."], "cell": "Number 4 of 5. One cell's values scatter about the glass's.", "atoms_in_the_cell": {"Sb": 32, "Te": 68}, "structure": {"method": "A learned potential's quench, last relaxed in r²SCAN+rVV10 by our DFT code.", "cubic_cell_side_angstrom": 15.292, "positions_angstrom": {"Sb": [[5.8, 10.19, 4.15], [14.3, 10.36, 5.12], [14.83, 13.92, 1.04], [8.62, 10.49, 7.06], [13.82, 7.28, 14.2], [1.74, 2.4, 9.01], [15.09, 0.06, 11.67], [10.97, 7.0, 4.56], [13.63, 4.43, 7.19], [9.2, 11.02, 11.39], [6.76, 4.56, 14.8], [7.03, 7.09, 11.71], [1.66, 1.95, 1.99], [0.08, 5.37, 10.97], [5.0, 0.86, 14.05], [7.35, 14.56, 8.31], [14.86, 6.09, 2.36], [9.62, 3.86, 10.58], [10.62, 15.16, 10.99], [15.19, 14.35, 5.25], [5.36, 7.38, 7.75], [12.44, 12.43, 13.42], [1.87, 8.64, 9.25], [2.02, 5.8, 5.89], [10.27, 8.51, 14.55], [2.4, 8.99, 3.0], [8.55, 3.25, 6.21], [4.09, 14.71, 10.18], [9.1, 0.94, 0.06], [4.79, 3.78, 10.9], [6.07, 2.17, 2.95], [9.25, 12.38, 0.65]], "Te": [[3.81, 14.68, 5.92], [4.69, 4.76, 6.36], [9.85, 6.24, 7.05], [2.08, 15.01, 0.31], [1.41, 13.11, 12.28], [3.18, 8.96, 6.64], [15.25, 11.75, 14.2], [2.5, 5.9, 3.08], [11.81, 10.04, 11.89], [9.55, 13.59, 13.22], [13.14, 12.76, 4.15], [4.45, 9.0, 0.96], [9.7, 12.91, 8.3], [10.33, 14.55, 2.05], [12.81, 5.49, 12.28], [11.35, 2.15, 12.36], [4.1, 13.1, 3.65], [4.1, 9.87, 11.72], [6.68, 14.85, 0.68], [13.49, 0.28, 7.19], [6.13, 4.89, 3.9], [7.37, 12.29, 5.26], [4.22, 3.05, 0.34], [3.75, 11.67, 0.3], [14.21, 3.01, 9.74], [15.22, 8.91, 1.65], [6.86, 14.47, 11.12], [12.7, 10.02, 7.38], [1.63, 11.96, 3.06], [13.39, 0.16, 14.4], [9.08, 5.8, 13.23], [6.6, 10.05, 9.17], [11.07, 9.85, 5.0], [12.08, 6.02, 0.98], [8.62, 7.61, 1.49], [11.36, 6.01, 9.47], [0.78, 5.58, 14.84], [3.05, 5.43, 9.23], [8.64, 3.27, 1.64], [7.1, 5.22, 9.47], [13.0, 13.58, 10.69], [11.15, 3.05, 4.9], [9.66, 1.86, 8.49], [5.22, 12.1, 13.33], [0.6, 3.29, 5.88], [1.07, 14.92, 8.96], [14.78, 2.95, 14.63], [14.44, 0.91, 3.05], [14.74, 6.88, 8.64], [13.71, 6.72, 5.07], [8.3, 10.08, 2.74], [0.07, 8.61, 11.84], [11.3, 0.36, 5.46], [3.32, 1.81, 4.32], [4.74, 1.59, 8.48], [4.87, 12.82, 8.14], [7.12, 8.06, 5.56], [7.15, 2.41, 12.94], [1.06, 11.78, 6.62], [13.03, 3.36, 1.48], [2.31, 8.77, 13.48], [4.71, 5.83, 12.97], [0.12, 10.9, 9.07], [7.93, 9.85, 13.75], [9.01, 8.6, 9.76], [2.27, 2.39, 11.9], [11.61, 10.81, 0.71], [7.54, 0.87, 5.12]]}}, "density": {"method": "The volume that VASP's r²SCAN+rVV10 gave after the learned potential's quench.", "known_error": "It was about 4% under the measured density in 32 chalcogenide glasses and films.", "g_per_cm3": 5.84}, "thermal_conductivity": {"method": "Calculated by the harmonic theory of Allen and Feldman, in r²SCAN+rVV10 without spin, by our plane-wave PAW DFT code. That relaxed the cell's atoms again at its volume, to 0.003 eV/Å, and found its force constants by perturbation theory, at 300 eV and Γ. They were interpolated to 4×4×4 wavevectors, with the long-ranged forces of the Born charges. A mode's diffusivity sums its couplings to the others by the heat flux, and we gave that sum's delta function a Gaussian's standard deviation of 0.26 meV, which is four spacings of the lower half of the modes. The modes have Bose–Einstein statistics, and the structure is frozen at every temperature. Anharmonicity, the long free paths of sound waves, any electrons' heat and a film's interfaces are left out.", "known_error": "It usually reads low, and it failed its check on changes. For about 35 chalcogenide glasses and films at room temperature, it gave a median of about 0.75 of the measured value, and 0.6 to 1.15 for eight in ten. Most bulk selenides read about 0.7, as did Ge₂Sb₂Te₅, the best-measured film, while one laboratory's films and two Te-rich glasses mostly read high. It followed the changes among bulk Ge–Ga–Se glasses, but among like tellurides it did worse than assuming none. Other temperatures are unchecked, and many such glasses soften or crystallise below 600 K.", "cautions": ["Some of these results are doubtful; see the notes after them."], "at_300_k_w_per_m_k": 0.169, "along_x_y_and_z_at_300_k_w_per_m_k": [0.152, 0.18, 0.176], "by_temperature_w_per_m_k": {"100 K": 0.157, "150 K": 0.164, "200 K": 0.167, "250 K": 0.168, "300 K": 0.169, "400 K": 0.17, "500 K": 0.17, "600 K": 0.17}, "notes_on_the_results": {"cautions": ["In this cell, some interpolated modes away from Γ are imaginary, and are left out."]}}, "dielectric_response": {"method": "Perturbation theory in r²SCAN+rVV10 by our DFT code, on one shifted k-point, with the ions' part from the harmonic modes at Γ. One soft mode can dominate that part in a cell.", "known_error": "These weren't checked against measurements, and defect levels in a quenched cell's gap can inflate them. In 99 chalcogenide cells the electronic constant was a median 6% above that of a method in VASP, and the static one 9%. In this cell, the program warned that the k-points may be too few for this response.", "electronic_dielectric_constant": 22.6, "static_dielectric_constant": 65.3, "mean_born_charges_e": {"Sb": 4.04, "Te": -1.9}}, "notes_on_the_results": {"remarks": ["5 of the 6 melts showed Bragg peaks at first, and ended amorphous only when cooled again, faster.", "1 of the 6 melts ended with crystallites or stacked layers, and is left out."]}, "run_times": ["r²SCAN+rVV10 relaxation, perturbation theory with a field and Allen–Feldman sums in our DFT code (100 atoms): 3,240 s on 16 vCPUs (AMD EPYC)."]}